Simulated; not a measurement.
{"formula": "Y4CSe3", "space_group": "I4/mmm", "property": "electric field gradients and quadrupole couplings", "method": {"name": "r²SCAN", "program": "dft", "known_error": "In our tests on 74 crystals, 83 quadrupole couplings of various elements lay typically 10% from the measured ones, and within 25% four times in five, though small ones can be far off."}, "notes": ["The gradients are for atoms at rest. Vzz is the tensor's principal value of largest size. A site's number counts its element's sites in the structure's order."], "caution": "Some of these results are doubtful; see the notes after them.", "values": {"sites": {"Y1": {"Vzz_1e21_V_per_m2": -4.56, "asymmetry": 0.33}, "Y2": {"Vzz_1e21_V_per_m2": -4.14, "asymmetry": 0.0}, "C": {"Vzz_1e21_V_per_m2": -2.47, "asymmetry": 0.0, "Vzz_axis": "along c (towards a neighbouring Y)"}, "Se1": {"Vzz_1e21_V_per_m2": 7.37, "asymmetry": 0.0}, "Se2": {"Vzz_1e21_V_per_m2": -1.16, "asymmetry": 0.0}}}, "structure": {"cell": {"a": 5.627, "c": 11.32}, "sites": [["Y", "4c", 0, 0.5, 0], ["Y", "4e", 0, 0, 0.2124], ["C", "2a", 0, 0, 0], ["Se", "2b", 0, 0, 0.5], ["Se", "4d", 0, 0.5, 0.25]], "relaxed_in": "r²SCAN", "starting_structure": "a calculated one, made by putting other elements into a structure from the Materials Project or the Crystallography Open Database and relaxing it with the learned potential PET-OMat"}, "ground_state": {"method": "r²SCAN", "program": "dft", "energy_above_hull_meV_per_atom": 101, "magnetic_order": "none"}, "notes_on_the_results": {"notes": ["By Löwdin's projections, C's p orbital along the axis of Vzz holds 1.24 electrons, and the two across it 1.11 each on average. These counts move charge from anions to cations, so they compare only between sites with like neighbours, and to about 0.03 electron. In our tests an imbalance of under 0.2 electron followed the gradient poorly.", "At Y1, Y2, Se1 and Se2, a coarser mesh of k-points may change the gradient by up to a quarter, or by 0.04 × 10²¹ V/m² where it is small.", "The remaining notes are on the crystal's structure and ground state.", "Another structure of this formula, one from Alexandria in space group Cmmm, lies 89 meV per atom below the crystal."]}, "run_times": {"this_property": ["r²SCAN single point with electric field gradients (8 atoms, 2,304 k-points): 11 s on 16 vCPUs (AMD EPYC).", "r²SCAN single point with electric field gradients (8 atoms, 1,024 k-points): 21 s on 4 vCPUs (AMD EPYC).", "r²SCAN single point (8 atoms, 600 k-points): 16 s on 4 vCPUs (AMD EPYC).", "Together these used 5.4 vCPU-minutes."]}}